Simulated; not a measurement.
{"formula": "LaNiRhAs2", "space_group": "P4/nmm", "property": "electric field gradients and quadrupole couplings", "method": {"name": "r²SCAN", "program": "dft", "known_error": "In our tests on 74 crystals, none a known magnet or with a U, 83 quadrupole couplings lay typically 10% from the measured ones, but small ones can be far off, and in four salts with nearly degenerate d orbitals Fe's Mössbauer splittings were mostly 1.6 to 3 times too large."}, "notes": ["The gradients are for atoms at rest. Vzz is the tensor's principal value of largest size. A coupling is the size of eQVzz/h, for the isotope's tabulated quadrupole moment Q (Stone, IAEA, INDC(NDS)-0833, 2021). A site's number counts its element's sites in the structure's order.", "The gradients are those of the magnetic state, whose order, uneven filling of the orbitals or slight distortion can give a site a gradient or an asymmetry that the structure's symmetry forbids. Where it makes a site's atoms differ, the largest is given. An NQR line leaves out the hyperfine field of that order, which would split it."], "caution": "Some of these results are doubtful; see the notes after them.", "values": {"sites": {"La": {"Vzz_1e21_V_per_m2": -2.17, "asymmetry": 0.28, "isotope": "139La", "quadrupole_coupling_size_MHz": 10.8, "highest_NQR_line_MHz": 2.3}, "Ni": {"Vzz_1e21_V_per_m2": null}, "Rh": {"Vzz_1e21_V_per_m2": -3.87, "asymmetry": 0.35}, "As1": {"Vzz_1e21_V_per_m2": -10.9, "asymmetry": 0.06, "Vzz_axis": "along c", "isotope": "75As", "quadrupole_coupling_size_MHz": 82.2, "highest_NQR_line_MHz": 41.1}, "As2": {"Vzz_1e21_V_per_m2": -1.25, "asymmetry": 0.4, "Vzz_axis": "along c (towards a neighbouring Ni)", "isotope": "75As", "quadrupole_coupling_size_MHz": 9.41, "highest_NQR_line_MHz": 4.83}}}, "structure": {"origin_choice": 2, "cell": {"a": 4.265, "c": 9.704}, "sites": [["La", "2c", 0.25, 0.25, 0.2564], ["Ni", "2c", 0.25, 0.25, 0.6115], ["Rh", "2a", 0.75, 0.25, 0], ["As", "2b", 0.75, 0.25, 0.5], ["As", "2c", 0.25, 0.25, 0.8575]], "relaxed_in": "r²SCAN", "starting_structure": "a calculated one from the Open Quantum Materials Database"}, "ground_state": {"method": "r²SCAN", "program": "dft", "energy_above_hull_meV_per_atom": 0, "magnetic_order": "antiferromagnetic", "kind_of_order_is_decided_in_this_method": false}, "notes_on_the_results": {"notes": ["In 10²¹ V/m², Vzz comes out as +0.09 (asymmetry 0.51) at Ni. That isn't given as a value, since it changes much with the k-points.", "At As2, a coarser mesh of k-points changes the gradient by 12%.", "By Löwdin's projections, As1's p orbital along the axis of Vzz holds 1.33 electrons, and the two across it 1.16 each on average; As2's p orbital along the axis of Vzz holds 1.23 electrons, and the two across it 1.20 each on average. These counts move charge from anions to cations, so they compare only between sites with like neighbours, and to about 0.03 electron. In our tests an imbalance of under 0.2 electron followed the gradient poorly.", "At La and Rh, a coarser mesh of k-points may change the gradient by up to a quarter, or by 0.04 × 10²¹ V/m² where it is small.", "The remaining notes are on the crystal's structure and ground state.", "The magnetic order is undecided, since the lowest states are too close to rank with confidence. DFT often gives a metal weak moments that the real one lacks, so this one's may not be real.", "In its magnetic order, a distortion strains the crystal by up to 0.3%, which is averaged out in the structure that is given."]}, "run_times": {"this_property": ["r²SCAN single point with electric field gradients, 2 runs (20 atoms, spin-polarised): 67 s (243 k-points) and 2.1 min (576 k-points) on 16 vCPUs (AMD EPYC).", "r²SCAN single point (20 atoms, 256 k-points, spin-polarised): 1.8 min on 16 vCPUs (AMD EPYC).", "Together these used 81 vCPU-minutes."]}}